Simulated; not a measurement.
{"formula": "CsTlThBr6", "space_group": "P-31c", "property": "electric field gradients and quadrupole couplings", "method": {"name": "r²SCAN+rVV10", "program": "dft", "known_error": "In our tests on 74 crystals, 83 quadrupole couplings of various elements lay typically 10% from the measured ones, and within 25% four times in five, though small ones can be far off."}, "notes": ["The gradients are for atoms at rest. Vzz is the tensor's principal value of largest size. A coupling is the size of eQVzz/h, for the isotope's tabulated quadrupole moment Q (Stone, IAEA, INDC(NDS)-0833, 2021).", "Spin–orbit coupling is left out, which can move the gradients at and beside Tl and Th. In our tests it moved some heavy elements' by next to nothing, and Bi's in Bi₂Se₃ by over half.", "We haven't compared a gradient at Tl and Th with measurement, so the known error doesn't cover it.", "The remaining notes are on the crystal's structure and ground state.", "Without spin–orbit coupling, the gap in r²SCAN+rVV10 of a halide of Tl or Pb is typically about 10% too narrow.", "With spin–orbit coupling a gap in r²SCAN+rVV10 is usually too narrow, so it needn't be nearer the real one than the gap without."], "values": {"sites": {"Cs": {"Vzz_1e21_V_per_m2": 3.5, "asymmetry": 0.0, "isotope": "133Cs", "quadrupole_coupling_size_MHz": 0.29, "highest_NQR_line_MHz": 0.062}, "Tl": {"Vzz_1e21_V_per_m2": 8.66, "asymmetry": 0.0}, "Th": {"Vzz_1e21_V_per_m2": 4.07, "asymmetry": 0.0, "isotope": "229Th", "quadrupole_coupling_size_MHz": 306, "highest_NQR_line_MHz": 91.8}, "Br": {"Vzz_1e21_V_per_m2": 8.51, "asymmetry": 0.55, "Vzz_axis": "at 17° to its shortest bond (to Th)", "isotope": "79Br", "quadrupole_coupling_size_MHz": 63.5, "highest_NQR_line_MHz": 33.3}}}, "structure": {"cell": {"a": 8.579, "c": 11.643}, "sites": [["Cs", "2c", "1/3", "2/3", 0.25], ["Tl", "2b", 0, 0, 0], ["Th", "2d", "2/3", "1/3", 0.25], ["Br", "12i", 0.0692, 0.3856, 0.6117]], "relaxed_in": "r²SCAN+rVV10", "starting_structure": "a calculated one from the Alexandria database"}, "ground_state": {"method": "r²SCAN+rVV10", "program": "dft", "energy_above_hull_meV_per_atom": 74, "magnetic_order": "none"}, "notes_on_the_results": {"notes": ["By Löwdin's projections, Br's p orbital along the axis of Vzz holds 1.70 electrons, and the two across it 1.83 each on average. These counts move charge from anions to cations, so they compare only between sites with like neighbours, and to about 0.03 electron. In our tests an imbalance of under 0.2 electron followed the gradient poorly."]}, "run_times": {"this_property": ["r²SCAN+rVV10 single point with electric field gradients (18 atoms, 81 k-points): 16 s on 16 vCPUs (Intel Xeon).", "r²SCAN+rVV10 single point (18 atoms, 81 k-points): 22 s on 16 vCPUs (Intel Xeon).", "Together these used 10 vCPU-minutes."]}}